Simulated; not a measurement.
{"formula": "MnSn3S6", "space_group": "P2_1/m", "property": "band gap", "method": {"name": "HSE06, without phonons or spin–orbit coupling, but for the values that name the coupling", "program": "dft", "known_error": "In our tests on eight chalcogenides of divalent manganese, HSE06 missed the measured gap by 0.3 eV on average, and was about 1 eV too narrow in the one oxide."}, "notes": ["Whether the gap is direct is judged in the zone of the magnetic cell, which is twice as large as the crystal's primitive cell and folds its bands.", "HSE06 can hold up moments and open a false gap in a compound that is really a metal, as many with one d electron or a mixed valence are.", "That is with the moments along c, and is only an estimate, since a magnet's band edges may be other states in the two methods.", "The remaining notes are on the crystal's structure and ground state.", "r²SCAN can choose the wrong magnetic order, or give one to a crystal that really has none."], "caution": "The crystal's structure or ground state is in some doubt; see the notes after the results.", "values": {"band_gap_eV": 1.21, "gap_type": "indirect", "least_direct_gap_eV": 1.27, "band_gap_with_spin_orbit_eV": 1.21}, "structure": {"cell": {"a": 9.229, "b": 3.765, "c": 12.964, "beta": 94.99}, "sites": [["Mn", "2e", 0.044, 0.25, 0.1356], ["Sn", "2e", 0.127, 0.25, 0.6021], ["Sn", "2e", 0.3906, 0.25, 0.377], ["Sn", "2e", 0.6636, 0.25, 0.9606], ["S", "2e", 0.1565, 0.25, 0.9636], ["S", "2e", 0.4091, 0.25, 0.5942], ["S", "2e", 0.5085, 0.25, 0.1168], ["S", "2e", 0.8002, 0.25, 0.8027], ["S", "2e", 0.8561, 0.25, 0.5416], ["S", "2e", 0.8666, 0.25, 0.2699]], "relaxed_in": "r²SCAN", "starting_structure": "a calculated one from the Alexandria database"}, "ground_state": {"method": "r²SCAN", "program": "dft", "energy_above_hull_meV_per_atom": 56, "band_gap_eV": 0.57, "band_gap_with_spin_orbit_eV": 0.57, "magnetic_order": "antiferromagnetic"}, "notes_on_the_results": {"notes": ["Spin–orbit coupling doesn't change the gap in r²SCAN on this structure, and so is taken not to change HSE06's.", "The remaining notes are on the crystal's structure and ground state.", "The crystal's relaxation moved far from the starting structure.", "In its magnetic order, a distortion shifts atoms by up to 0.03 Å, which is averaged out in the structure that is given."]}, "run_times": {"this_property": ["HSE06 single point with band energies (40 atoms, 8 k-points, bands at 7 k-points, spin-polarised): 76 s on 32 vCPUs (AMD EPYC)."]}}